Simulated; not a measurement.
{"formula": "CaV2O6", "space_group": "C2/m", "property": "the electronic and static permittivities, Born charges and optical vibrations at Γ", "method": {"name": "the dielectric response, starting from the crystal as relaxed in PBE+D3", "program": "our DFT code", "run_in": "PBE+D3", "as_run": ["Our DFT code calculated the response to a field and the vibrations at Γ by perturbation theory in PBE+D3, for the relaxed crystal."], "by_quantity": ["birefringence: PBE+D3, of the electrons alone, at long wavelengths; in size", "refractive index: PBE+D3, of the electrons alone, at long wavelengths"], "in_general": "Perturbation theory gives the electronic permittivity and, except in most magnets, the Born charges. Where it can't take the ground state's functional, another stands in. Harmonic vibrations give the ions' part. Against measurements, r²SCAN's electronic permittivity was typically 5% off (HSE06's 2%), at worst 31% high or 66% low, and the top frequency 3%. Across 120 crystals, r²SCAN's static permittivity was typically 4% off below 20, and 21% above. Our DFT code gives the electrons' response and force constants. A repeat uses VASP. Our own scripts take slopes where runs give only forces or Berry phases, impose symmetry and sum rules, find the modes, and apply Gonze and Lee's formulas."}, "notes": ["Our DFT code calculated the response to a field and the vibrations at Γ by perturbation theory in PBE+D3, for the relaxed crystal."], "values": {"electronic_permittivity": 4.08, "static_permittivity": 12.6, "refractive_index": 2.021, "birefringence": 0.293, "lowest_optical_vibration_at_Γ_in_cm⁻¹": 103, "highest_vibration_at_Γ_without_the_longitudinal_shift_in_cm⁻¹": 969, "highest_vibration_at_Γ_with_the_longitudinal_shift_in_cm⁻¹": 1017}, "structure": {"cell": {"a": 9.937, "b": 3.645, "c": 7.154, "beta": 104.37}, "sites": [["Ca", "2a", 0, 0, 0], ["V", "4i", 0.2301, 0, 0.6691], ["O", "4i", 0.079, 0, 0.7209], ["O", "4i", 0.2534, 0, 0.399], ["O", "4i", 0.3549, 0, 0.8775]], "relaxed_in": "PBE+D3", "starting_structure": "a calculated one from the Materials Project"}, "notes_on_the_results": {"notes": ["Electronic permittivity ε∞, with the ions held: 4.80 along b, and from 3.60 to 3.86 in the plane of a and c, with a mean of 4.08. Well below the gap and above the vibrations, the mean gives a refractive index of 2.021, and the birefringence is 0.293.", "Born charges in e, as means over directions: Ca +2.94 (principal values +2.45, +3.11 and +3.26), V +4.26 (principal values +3.25, +3.57 and +5.96), O1 −1.47 (principal values −2.96, −0.79 and −0.65), O2 −2.37 (principal values −4.86, −1.79 and −0.46), O3 −1.89 (principal values −3.42, −1.54 and −0.73).", "Static permittivity, with the ions free and the cell held: 19.8 along b, and from 8.28 to 9.62 in the plane of a and c, with a mean of 12.6. Of the 8.50 that the ions add to the mean, 2.02 comes from the vibration at 328 cm⁻¹ (kinetic energy 74% O and 20% Ca), 1.53 from that at 471 cm⁻¹ (92% O) and 1.36 from that at 236 cm⁻¹ (78% O and 22% V). The lowest vibration that adds 0.1 or more is at 119 cm⁻¹ (79% O and 18% Ca), and adds 0.59. The polar vibrations' mean frequency, weighted by what each adds and taken over inverse squares, is 241 cm⁻¹.", "Optical vibrations at Γ, without the longitudinal shift, run from 103 to 969 cm⁻¹, and number 24. The lowest one's kinetic energy is 68% O and 32% V, and the highest one's 80% O and 20% V. With the field that a long polar wave brings, the highest frequency in any direction is 1017 cm⁻¹, and that vibration's kinetic energy is 73% O and 27% V."]}, "run_times": {"this_calculation": ["Our DFT code, PBE+D3 DFPT Γ-point phonons, permittivity and Born charges with their ground state (9 atoms, 120 k-points): 86 s on 16 vCPUs (AMD EPYC)."]}}